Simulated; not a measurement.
{"formula": "Pt5GaAl2", "space_group": "Pbam", "property": "plasma frequency and Fermi velocity", "method": {"name": "r²SCAN", "program": "The DFT code and BoltzTraP2 26.3.1", "known_error": "In our tests on 28 metals, its plasma frequencies missed the measured ones by 13% in the median and were mostly too high, most of all in the magnets Fe and FeSn, at 1.7 and 2.6 times the measured."}, "notes": ["BoltzTraP2 interpolated the bands from 396 irreducible k-points. The sums over the Fermi surface are at 300 K, without spin–orbit coupling. The plasma frequency is Drude's, unscreened. All electrons are taken to have one mean free path λ, which isn't calculated. Correlations that make electrons heavier are left out."], "values": {"plasma_frequency_eV": 3.78, "rms_fermi_velocity_1e5_m_per_s": 5.03, "resistivity_times_mean_free_path_1e-16_ohm_m2": 19.2, "lowest_plasma_frequency_eV": 3.37, "highest_plasma_frequency_eV": 4.38, "resistivity_times_mean_free_path_along_best_axis_1e-16_ohm_m2": 15.6, "resistivity_times_mean_free_path_along_worst_axis_1e-16_ohm_m2": 22.2}, "structure": {"cell": {"a": 5.476, "b": 10.804, "c": 3.956}, "sites": [["Pt", "2a", 0, 0, 0], ["Pt", "4g", 0.0668, 0.2668, 0], ["Pt", "4h", 0.2112, 0.6083, 0.5], ["Ga", "2c", 0, 0.5, 0], ["Al", "4h", 0.1807, 0.8591, 0.5]], "relaxed_in": "r²SCAN", "starting_structure": "a calculated one from the Alexandria database"}, "ground_state": {"method": "r²SCAN", "program": "dft", "energy_above_hull_meV_per_atom": 21, "magnetic_order": "none"}, "notes_on_the_results": {"notes": ["The plasma frequency is 4.38 eV along b, 3.51 along a and 3.37 along c, with a root mean square of 3.78. On their own k-mesh, these sums have 0.32 states per eV and atom at the Fermi level.", "The resistivity times λ is 15.6 × 10⁻¹⁶ Ω m² along b, 21.1 along a and 22.2 along c, with a harmonic mean of 19.2."]}, "run_times": {"this_property": ["r²SCAN single point with band energies, 5 runs (16 atoms, 192 k-points): from 11 s (bands at 165 k-points) to 34 s (bands at 320 k-points) on 16 vCPUs (AMD EPYC), summing to 1.8 min.", "BoltzTraP2, band interpolation and Boltzmann transport, 3 runs (16 atoms, 6 bands): from 6 s (64 irreducible k-points) to 7 s (396 irreducible k-points) on 4 vCPUs (AMD EPYC), summing to 20 s.", "Together these used 29 vCPU-minutes."]}}